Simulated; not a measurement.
{"formula": "AgCuCdSiSe4", "space_group": "I-4", "property": "band gap under pressure", "method": {"name": "r²SCAN, from cells of slightly less and more volume with the shape and atoms relaxed, at 0 K", "program": "dft", "known_error": "In our tests of r²SCAN on nine mostly stiff crystals without moments, the gap's dE/d ln V was on average 1.0 eV from the measured one and its dE/dP 7 meV per GPa, though a soft crystal's error per GPa can be many times that."}, "notes": ["The remaining notes are on the crystal's structure and ground state.", "r²SCAN puts Cu's and Ag's filled d levels too high, so such a compound's gap is typically 0.6 to 1.1 eV too narrow, and can close."], "values": {"gap_slope_with_pressure_meV_per_GPa": 52.3, "gap_slope_with_log_volume_eV": -3.18, "least_direct_gap_slope_with_log_volume_eV": -3.18, "hydrostatic_bulk_modulus_GPa": 60.8}, "structure": {"cell": {"a": 5.832, "c": 11.269}, "sites": [["Ag", "2a", 0, 0, 0], ["Cu", "2b", 0, 0, 0.5], ["Cd", "2c", 0, 0.5, 0.25], ["Si", "2d", 0, 0.5, 0.75], ["Se", "8g", 0.2054, 0.2622, 0.6265]], "relaxed_in": "r²SCAN", "starting_structure": "a calculated one from the Open Quantum Materials Database"}, "ground_state": {"method": "r²SCAN", "program": "dft", "energy_above_hull_meV_per_atom": 12, "band_gap_eV": 0.66, "magnetic_order": "none"}, "notes_on_the_results": {"notes": ["With 2% less and more volume (steps of 0.02 in ln V), and the shape and atoms relaxed, the pressure changes by +1.28 and −1.16 GPa, which is a bulk modulus of 60.8 GPa. Each 1% of volume changes a by 0.29% and c by 0.43%.", "The r²SCAN gap changes by +65 meV when squeezed and by −62 meV when stretched, so dE/d ln V is −3.18 eV and dE/dP is 52.3 meV per GPa.", "The gap stays direct, so the least direct gap has nearly the same slope."]}, "run_times": {"this_property": ["r²SCAN relaxation in a fixed cell, 5 runs (8 atoms, 200 k-points): from 9 s (1 step) to 18 s (3 steps) on 16 vCPUs (AMD EPYC), summing to 63 s.", "r²SCAN single point with band energies, 3 runs (8 atoms, 128 k-points, bands at 44 k-points): 19 to 22 s each on 4 vCPUs (AMD EPYC), summing to 62 s.", "Together these used 21 vCPU-minutes."]}}